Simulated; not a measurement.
{"formula": "CrP2O7", "space_group": "P2_1", "property": "vacancy", "of": {"defect": "P vacancy", "site": ["P", "2a", 0.3862, 0.315, 0.0031], "charge": 0}, "method": {"name": "r²SCAN+U (U = 1 eV on Cr) supercell, relaxed in a fixed cell", "program": "dft", "known_error": ""}, "notes": ["It is in a ferromagnetic supercell of 80 atoms that repeats every 10.0 Å.", "No start put an electron or a hole on a chosen atom, so a lower state in which one is trapped may have been missed.", "In the compound the chemical potential of P is at most its element's, and wherever it is lower, the vacancy costs less by as much.", "Only the neutral defect was calculated, though in a crystal with a gap a charged one may cost less.", "An element's sites are numbered in the order in which the structure lists them.", "The remaining notes are on the crystal's structure and ground state.", "r²SCAN+U can choose the wrong magnetic order, or give one to a crystal that really has none."], "caution": "Some of these results are doubtful; see the notes after them.", "values": {"formation_energy_with_its_atom_put_in_its_element_eV": 9.89, "the_same_with_no_atom_moved_eV": 14.37, "element_as": "black P (space group Cmce; measured enthalpies usually start from red P or else from white P, which lies higher)", "change_of_net_moment_muB": -1.0}, "structure": {"cell": {"a": 4.726, "b": 7.891, "c": 6.898, "beta": 106.08}, "sites": [["Cr", "2a", 0.2224, 0, 0.229], ["P", "2a", 0.2313, 0.7371, 0.6081], ["P", "2a", 0.3862, 0.315, 0.0031], ["O", "2a", 0.0324, 0.1834, 0.3219], ["O", "2a", 0.1379, 0.8399, 0.4188], ["O", "2a", 0.1406, 0.4448, 0.9545], ["O", "2a", 0.2828, 0.1351, 0.0114], ["O", "2a", 0.4186, 0.8237, 0.1406], ["O", "2a", 0.4211, 0.8639, 0.7756], ["O", "2a", 0.4262, 0.5833, 0.5955]], "relaxed_in": "r²SCAN+U (U = 1 eV on Cr)", "starting_structure": "a calculated one from the Materials Project"}, "ground_state": {"method": "r²SCAN+U", "program": "dft", "energy_above_hull_meV_per_atom": 24, "magnetic_order": "ferromagnetic"}, "notes_on_the_results": {"notes": ["Those differ slightly, which adds to the error of any difference between the runs, and can by itself fail a check.", "Of the sites that DFT relaxed, the cheapest is P2.", "Relaxing moves the nearest atoms: 4 O by between 0.22 Å inwards and 0.62 Å outwards. That counts only the distance from the site, and the whole move is up to 3.01 Å. The distances that shorten by 0.4 Å or more, to under 3.6 Å, are 1 O–O from 2.54 to 1.21 Å, 1 O–O from 2.50 to 1.34 Å, 1 Cr–O from 3.33 to 2.80 Å, 1 Cr–O from 3.60 to 3.00 Å, 1 O–P from 3.08 to 2.56 Å, 1 O–P from 5.74 to 3.31 Å and 9 more, which may include new bonds.", "The crystal's gap in r²SCAN+U is 0.62 eV, and the vacancy leaves 3.0 electrons in it, about 0.3 eV above the valence band. Further filled levels lie up to about 0.1 eV above the valence band.", "A learned potential (PET-OMat) gave DFT its first guess. It also pushed the atoms around this vacancy to look for other minima, and the lowest that it reached in that way led DFT to a higher form. Ten further starting structures for DFT, on one of the sites, had a new bond or two between the vacancy's anions, or one anion moved into the empty site. One of the first kind gave the lowest form. Such a starting structure might lower another site too. Also relaxed: P2 from a pushed guess, 0.03 eV higher (its largest move is O's 2.79 Å, its shortest new contact is O–O at 1.20 Å and its highest filled level lies about 0.4 eV above the valence band); P2 from a starting structure with bonded anions, 0.58 eV higher (its largest move is O's 2.02 Å, its shortest new contact is O–O at 1.21 Å and its highest filled level lies about 0.5 eV above the valence band); P2 from its first guess, 0.62 eV higher (its largest move is O's 0.71 Å and its shortest new contact is O–O at 1.32 Å); P2 from a starting structure with bonded anions, 0.90 eV higher; P2 from a starting structure with bonded anions, 0.96 eV higher; P2 from a starting structure with an anion in the empty site, 1.50 eV higher; P2 from a starting structure with an anion in the empty site, 1.66 eV higher; P2 from the undistorted crystal, 1.70 eV higher; P2 from a starting structure with an anion in the empty site, 1.71 eV higher. A further site was relaxed only with that potential, which puts P1 higher, though it can misrank them.", "The remaining notes are on the crystal's structure and ground state.", "In our tests on oxides of tetravalent or pentavalent Cr, so narrow a gap in r²SCAN with a U was typically a quarter of HSE06's. So it may be several times too narrow, though the only one that we could set against measurement was too wide."]}, "run_times": {"this_property": ["The learned potential PET-OMat, relaxations of a supercell with a vacancy (79 atoms, 2 defect positions): 3.5 min on 16 vCPUs (AMD EPYC).", "r²SCAN+U relaxation in a fixed cell, 16 runs (12 k-points, spin-polarised): from 1.7 min (79 atoms, 3 steps) to 40 min (79 atoms, 27 steps) on 16 vCPUs (Intel Xeon), summing to 2.6 h.", "r²SCAN+U single point, 26 runs (spin-polarised): from 31 s (20 atoms, 160 k-points) to 13 min (79 atoms, 40 k-points) on 16 vCPUs (Intel Xeon), summing to 58 min.", "r²SCAN+U single point (20 atoms, 48 k-points, spin-polarised): 38 s on 4 vCPUs (Intel Xeon).", "r²SCAN+U single point (79 atoms, 12 k-points, spin-polarised): 8.6 min on 16 vCPUs (Intel Xeon).", "Together these used 61 vCPU-hours.", "Its runs, timed or not, include those on the perfect crystal, but not any shared ones behind its element's energy."]}}